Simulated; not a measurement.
{"formula": "CaSi2O5", "space_group": "P-1", "property": "a calculation that gave no result", "of": {"calculation": "the study of a defect in HSE06", "settings": {"put": "Er", "on": "Ca"}}, "method": {"name": "the study of a defect in HSE06, for the crystal as relaxed in r²SCAN", "program": "VASP 6.6.1"}, "notes": ["The remaining notes are on the crystal's structure and ground state.", "The measured crystal that matches it was made under high pressure, and may be only metastable at normal pressure.", "The gap in r²SCAN is typically 20 to 30% too narrow, by our tests."], "structure": {"cell": {"a": 6.52, "b": 7.243, "c": 7.55, "alpha": 69.52, "beta": 81.62, "gamma": 84.79}, "sites": [["Ca", "2i", 0.113, 0.5291, 0.2134], ["Ca", "2i", 0.318, 0.9587, 0.3202], ["Si", "1a", 0, 0, 0], ["Si", "1h", 0.5, 0.5, 0.5], ["Si", "2i", 0.1581, 0.1841, 0.5785], ["Si", "2i", 0.3, 0.7468, 0.778], ["Si", "2i", 0.3739, 0.3015, 0.93], ["O", "2i", 0.025, 0.8477, 0.2417], ["O", "2i", 0.0696, 0.199, 0.387], ["O", "2i", 0.1204, 0.8054, 0.9339], ["O", "2i", 0.2167, 0.496, 0.9002], ["O", "2i", 0.2496, 0.3998, 0.5386], ["O", "2i", 0.2537, 0.1002, 0.9853], ["O", "2i", 0.3263, 0.9985, 0.6338], ["O", "2i", 0.3846, 0.6893, 0.5809], ["O", "2i", 0.4499, 0.6573, 0.2554], ["O", "2i", 0.4779, 0.2761, 0.1231]], "relaxed_in": "r²SCAN", "starting_structure": "a measured one from the Crystallography Open Database"}, "ground_state": {"method": "r²SCAN", "program": "our DFT code", "energy_above_hull_meV_per_atom": 62, "magnetic_order": "none"}, "notes_on_the_results": {"notes": ["Not enough of the hybrid's runs finished soundly to give an energy."]}, "run_times": {"this_calculation": ["Our DFT code, r²SCAN single point (32 atoms, 36 k-points): 7 s on 16 vCPUs (AMD EPYC).", "Our DFT code, HSE06 single point with band energies (32 atoms, 18 k-points, bands at 2 k-points): 1.8 min on 16 vCPUs (AMD EPYC).", "Our DFT code, r²SCAN single point with band energies (32 atoms, 60 k-points, bands at 4 k-points): 11 s on 16 vCPUs (AMD EPYC).", "Our DFT code, r²SCAN DFPT Γ-point phonons, permittivity and Born charges with their ground state (32 atoms, 36 k-points, further k-points of its own for the field's response): 86 s on 16 vCPUs (AMD EPYC).", "pydefect, finite-size charge corrections, 26 runs: 2 to 4 s each on 4 vCPUs, summing to 68 s."]}}